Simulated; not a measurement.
{"formula": "Bi2CuS4", "space_group": "Pnma", "property": "Bader charges", "method": {"name": "r²SCAN+rVV10, with Bader's analysis of the density", "program": "our DFT code", "known_error": "In our tests on over 100 crystals, our DFT code's and VASP's mean charges of an element differed by 0.01 e in the median, and by about 0.3 e at most, in perchlorates, where our DFT code's match a calculation with all the electrons."}, "notes": ["Sites are numbered by element in the order of the structure's list, and are given only where an element's atoms differ by 0.05 e or more.", "A Bader charge is not an oxidation state: in a salt it's usually smaller, and in an alloy it also counts how the atoms share the space.", "Our own script averages the atoms' charges, and gives any maximum of the density on a bond between two like atoms of a non-metal or metalloid to those atoms.", "Electrons between the atoms, as in an electride, count as an atom's unless the density has a maximum there.", "The values leave out spin–orbit coupling."], "values": {"mean_charges_e": {"Bi": 1.39, "Cu": 0.59, "S": -0.84}, "charges_of_unlike_sites_e": {"S1": -0.93, "S2": -0.86, "S3": -0.85, "S4": -0.72}, "mean_basin_volumes_Å3": {"Bi": 22.1, "Cu": 17.5, "S": 28.2}}, "structure": {"cell": {"a": 12.861, "b": 4.023, "c": 13.498}, "sites": [["Bi", "4c", 0.1162, 0.25, 0.069], ["Bi", "4c", 0.1198, 0.25, 0.6822], ["Cu", "4c", 0.1512, 0.25, 0.3768], ["S", "4c", 0.0239, 0.25, 0.874], ["S", "4c", 0.2348, 0.25, 0.2384], ["S", "4c", 0.2423, 0.25, 0.5149], ["S", "4c", 0.4868, 0.25, 0.0941]], "relaxed_in": "r²SCAN+rVV10", "starting_structure": "a calculated one from the Alexandria database"}, "ground_state": {"method": "r²SCAN+rVV10", "program": "our DFT code", "energy_above_hull_meV_per_atom": 128, "magnetic_order": "none"}, "notes_on_the_results": {"notes": ["The remaining notes are on the crystal's structure and ground state.", "The ground state's Fermi level lies about 0.5 eV below a gap of about 1.2 eV, with 4 holes between them for every 28 atoms."]}, "run_times": {"this_property": ["Our DFT code, r²SCAN+rVV10 single point with Bader charges (28 atoms, 144 k-points): 2.1 min on 16 vCPUs (Intel Xeon)."]}}